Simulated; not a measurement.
{"formula": "Ce8TaS17", "space_group": "C2/m", "property": "electric field gradients and quadrupole couplings", "method": {"name": "r²SCAN", "program": "dft", "known_error": "In our tests on 74 crystals, none a known magnet or with a U, 83 quadrupole couplings lay typically 10% from the measured ones, but small ones can be far off, and in four salts with nearly degenerate d orbitals Fe's Mössbauer splittings were mostly 1.6 to 3 times too large."}, "notes": ["The gradients are for atoms at rest. Vzz is the tensor's principal value of largest size. A coupling is the size of eQVzz/h, for the isotope's tabulated quadrupole moment Q (Stone, IAEA, INDC(NDS)-0833, 2021). A site's number counts its element's sites in the structure's order.", "Spin–orbit coupling is left out, which can move the gradients at and beside Ce and Ta. In our tests it moved some heavy elements' by next to nothing, and Bi's in Bi₂Se₃ by over half.", "The gradients are those of the magnetic state, whose order, uneven filling of the orbitals or slight distortion can give a site a gradient or an asymmetry that the structure's symmetry forbids. Where it makes a site's atoms differ, the largest is given. An NQR line leaves out the hyperfine field of that order, which would split it.", "The remaining notes are on the crystal's structure and ground state.", "r²SCAN leaves the 4f electron of trivalent Ce at the Fermi level, which can make an insulator a metal. A partly filled 4f shell has several states in r²SCAN, and a calculation can end in one that is up to 0.1 eV per atom above the lowest.", "r²SCAN can give a metal moments that are too large, or that the real one lacks, and can choose the wrong order."], "caution": "Some of these results are doubtful; see the notes after them.", "structure": {"cell": {"a": 13.454, "b": 8.638, "c": 10.618, "beta": 100.54}, "sites": [["Ce", "4i", 0.2088, 0, 0.4605], ["Ce", "4i", 0.3212, 0, 0.9764], ["Ce", "8j", 0.0589, 0.2465, 0.7006], ["Ta", "2a", 0, 0, 0], ["S", "2c", 0, 0, 0.5], ["S", "4i", 0.0611, 0, 0.2262], ["S", "4i", 0.208, 0, 0.721], ["S", "4i", 0.3023, 0, 0.2467], ["S", "4i", 0.4813, 0, 0.8317], ["S", "8j", 0.1285, 0.1896, 0.9715], ["S", "8j", 0.128, 0.3007, 0.4658]], "relaxed_in": "r²SCAN", "starting_structure": "a guess, made by putting other elements into another crystal's structure, and relaxing or resizing it with learned potentials"}, "values": {"sites": {"Ce1": {"Vzz_1e21_V_per_m2": null}, "Ce2": {"Vzz_1e21_V_per_m2": null}, "Ce3": {"Vzz_1e21_V_per_m2": null}, "Ta": {"Vzz_1e21_V_per_m2": -9.3, "asymmetry": 0.86, "isotope": "181Ta", "quadrupole_coupling_size_MHz": 713, "highest_NQR_line_MHz": 141}, "S1": {"Vzz_1e21_V_per_m2": -1.1, "asymmetry": 0.89, "Vzz_axis": "at 74° to its shortest bond (to Ce)", "isotope": "33S", "quadrupole_coupling_size_MHz": 1.84, "highest_NQR_line_MHz": 1.04}, "S2": {"Vzz_1e21_V_per_m2": -0.68, "asymmetry": 0.45, "Vzz_axis": "at 52° to its shortest bond (to Ta)", "isotope": "33S", "quadrupole_coupling_size_MHz": 1.14, "highest_NQR_line_MHz": 0.59}, "S3": {"Vzz_1e21_V_per_m2": 1.19, "asymmetry": 0.59, "Vzz_axis": "along b", "isotope": "33S", "quadrupole_coupling_size_MHz": 1.99, "highest_NQR_line_MHz": 1.05}, "S4": {"Vzz_1e21_V_per_m2": 0.69, "asymmetry": 0.88, "Vzz_axis": "along b", "isotope": "33S", "quadrupole_coupling_size_MHz": 1.16, "highest_NQR_line_MHz": 0.65}, "S5": {"Vzz_1e21_V_per_m2": 0.67, "asymmetry": 0.68, "Vzz_axis": "at 42° to its shortest bond (to Ce)", "isotope": "33S", "quadrupole_coupling_size_MHz": 1.12, "highest_NQR_line_MHz": 0.604}, "S6": {"Vzz_1e21_V_per_m2": 1.41, "asymmetry": 0.97, "isotope": "33S", "quadrupole_coupling_size_MHz": 2.36, "highest_NQR_line_MHz": 1.35}, "S7": {"Vzz_1e21_V_per_m2": -0.57, "asymmetry": 0.25, "Vzz_axis": "at 53° to its shortest bond (to Ce)", "isotope": "33S", "quadrupole_coupling_size_MHz": 0.951, "highest_NQR_line_MHz": 0.48}}}, "ground_state": {"method": "r²SCAN", "program": "dft", "energy_above_hull_meV_per_atom": 6, "magnetic_order": "ferromagnetic", "kind_of_order_is_decided_in_this_method": false}, "notes_on_the_results": {"notes": ["In 10²¹ V/m², Vzz comes out as −2.14 (asymmetry 0.77) at Ce1, −3.45 (asymmetry 0.76) at Ce2 and −1.62 (asymmetry 0.79) at Ce3. That isn't given as a value, since the f shell may be partly filled, and this calculation can't be relied on for which of its orbitals are filled.", "By Löwdin's projections, S1's p orbital along the axis of Vzz holds 1.54 electrons, and the two across it 1.50 each on average; S3's p orbital along the axis of Vzz holds 1.55 electrons, and the two across it 1.54 each on average; S6's p orbital along the axis of Vzz holds 1.52 electrons, and the two across it 1.55 each on average. These counts move charge from anions to cations, so they compare only between sites with like neighbours, and to about 0.03 electron. In our tests an imbalance of under 0.2 electron followed the gradient poorly.", "At Ta, a coarser mesh of k-points may change the gradient by up to a quarter, or by 0.04 × 10²¹ V/m² where it is small.", "Where the asymmetry is near 1, Vzz's sign and axis say little.", "The remaining notes are on the crystal's structure and ground state.", "The magnetic order is undecided, since the lowest states are too close to rank with confidence."]}, "run_times": {"this_property": ["r²SCAN single point with electric field gradients, 2 runs (26 atoms, spin-polarised): 6.6 min (84 k-points) and 8.0 min (192 k-points) on 16 vCPUs (Intel Xeon).", "r²SCAN single point, with its SCF unconverged (26 atoms, 192 k-points, spin-polarised): 16 min on 16 vCPUs (Intel Xeon).", "r²SCAN single point (26 atoms, 192 k-points, spin-polarised): 28 min on 32 vCPUs (Intel Xeon).", "Together these used 23 vCPU-hours."]}}